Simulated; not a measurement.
{"formula": "Ca3GaSb3", "space_group": "Cmce", "property": "spin–orbit splittings at the band edges", "method": {"name": "r²SCAN with spin–orbit coupling", "program": "dft", "known_error": "In our tests on 11 semiconductors with no atom heavier than tellurium, r²SCAN's split-off energies were typically 5% under the measured ones (in Carrier and Wei, arXiv:cond-mat/0403409), while its gaps are usually too narrow, and its spin splittings have had only one test against measurement (Sakano et al., arXiv:1205.3005)."}, "notes": ["The bands, and so the gap, were made self-consistent with spin–orbit coupling, with no atom moved.", "The ground state's gap with the coupling is from another run, whose band edges were sought in another way.", "The remaining notes are on the crystal's structure and ground state.", "The ground state's band edges weren't searched for again with spin–orbit coupling, so its gap with that may be too wide. The ground state's two gaps alone don't show whether spin–orbit coupling has inverted the bands."], "caution": "The crystal's structure or ground state is in some doubt; see the notes after the results.", "values": {"r²SCAN_gap_without_the_coupling_eV": 0.16, "r²SCAN_gap_with_the_coupling_eV": 0.0}, "structure": {"cell": {"a": 19.728, "b": 6.582, "c": 12.894}, "sites": [["Ca", "8f", 0, 0.1981, 0.1411], ["Ca", "16g", 0.1768, 0.2056, 0.8733], ["Ga", "8d", 0.4111, 0, 0], ["Sb", "8f", 0, 0.2179, 0.3859], ["Sb", "16g", 0.1626, 0.2263, 0.6274]], "relaxed_in": "r²SCAN+rVV10", "starting_structure": "a calculated one from the Alexandria database"}, "ground_state": {"method": "r²SCAN+rVV10", "program": "dft", "energy_above_hull_meV_per_atom": 16, "magnetic_order": "none"}, "notes_on_the_results": {"notes": ["With the coupling any gap is under 0.05 eV in this functional, so there are no band edges to tell of.", "HSE06 with the coupling keeps a gap, of 0.16 eV.", "The remaining notes are on the crystal's structure and ground state.", "Another structure of this formula, one built by analogy with a form of Ca₃AlSb₃, in space group Pnma, lies 14 meV per atom below the crystal.", "In r²SCAN+rVV10, a gap as narrow as this crystal's is often half the real one, or less."]}, "run_times": {"this_property": ["r²SCAN single point (28 atoms, 12 k-points): 37 s on 4 vCPUs (Intel Xeon).", "r²SCAN single point (28 atoms, 48 k-points): 21 s on 16 vCPUs (AMD EPYC).", "r²SCAN single point with band energies, 2 runs (28 atoms, 45 k-points): 10 s (bands at 4 k-points) and 78 s (bands at 49 k-points) on 16 vCPUs.", "r²SCAN+SOC single point with band energies (28 atoms, 24 k-points, with a search for the band edges over many further k-points): 12 min on 16 vCPUs (Intel Xeon).", "Together these used 3.8 vCPU-hours."]}}